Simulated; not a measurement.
{"material": "amorphous Hf₀.₈Be₀.₂O₁.₁N₀.₄₇ on Si", "family": "amorphous insulators on silicon, germanium and other cubic channels", "design": {"channel": "Si", "host": "Hf", "guest": "Be", "share": 0.2, "nitrogen": 0.3}, "what": "one cell of amorphous Hf₀.₈Be₀.₂O₁.₁N₀.₄₇", "formula": "Be8Hf34N20O46", "method": "Quenched from the melt with the learned potential PET-MAD, which also gave the vibrations, and relaxed with its cell in r²SCAN (our DFT code). The gap with vibrations is from one snapshot, so its difference from the gap at rest is noisy. A gap is at Γ. It passes over one filled level for every 20 anions, and up to as many empty ones that are spread over fewer than ten atoms. The optical permittivity is from r²SCAN in VASP.", "check_against_measurements": {"summary": "This method failed its check, against internal photoemission from one group on 12 channels and photoemission from seven groups on silicon. Between channels, a change in the insulator's conduction edge over the channel's valence edge was 0.68 eV off (root mean square), where 0.5 was allowed and predicting no change gives 0.70. A change of insulator was 0.69 eV off for electrons, against 0.64, and 0.87 for holes, against 0.92. Without silica, both were about twice as far off as predicting no change. Against internal photoemission, the conduction edges of insulators other than silica lay 0.5 eV too low on silicon, on average, and 0.5 eV too high on germanium. Barriers for holes were 0.7 eV too high on average, and Al₂O₃'s and HfO₂'s on silicon 0.9 to 2.3 eV too high. Nine of the alloy channels weren't compared, SiGe among them. The channel's gap, which the barrier for electrons subtracts, is unchecked, as are the density, the permittivity and the bonds.", "properties": {}}, "caveats": ["By our own rule, a cell is partly crystallised if its cations' strongest Bragg peak is over half a perfect crystal's. Glassy ones have 0.15 to 0.4 of it, and some lie between.", "The hybrid's gaps of these glasses can miss those of real films by about 2 eV either way. Silica's is 9.9 eV against a measured 8.9 (Afanas'ev and Stesmans, 2000)."], "quench_ps": 14.1, "partly_crystallised": false, "density_g_cm3": 9.099, "optical_permittivity_zz": 4.981, "gap_ev": {"r2scan": 3.523, "hse06": 4.4, "dielectric_dependent_pbe0": 4.744, "dielectric_dependent_pbe0_with_vibrations": 4.533}, "cations": {"Be": {"anions_around": 3.375, "median_bond_angstrom": 1.651}, "Hf": {"anions_around": 6.294, "median_bond_angstrom": 2.135}}, "largest_force_left_ev_angstrom": 0.061, "structure_from_learned_potential": {"lattice_angstrom": [[10.924, 0.0, 0.0], [0.0, 10.924, 0.0], [0.0, 0.0, 10.924]], "sites_fractional": [["Be", 0.2954, 0.6004, 0.6403], ["O", 0.4231, 0.2898, 0.7796], ["O", 0.3098, 0.0656, 0.3713], ["Hf", 0.8149, 0.2777, 0.7282], ["Hf", 0.4538, 0.1149, 0.2566], ["O", 0.8273, 0.6724, 0.8919], ["N", 0.5582, 0.0591, 0.8942], ["Hf", 0.7373, 0.5065, 0.2658], ["O", 0.7201, 0.3687, 0.1234], ["O", 0.5726, 0.8081, 0.0386], ["N", 0.945, 0.8053, 0.103], ["O", 0.8252, 0.4504, 0.7936], ["O", 0.8306, 0.1703, 0.3987], ["N", 0.076, 0.9971, 0.9195], ["Hf", 0.7434, 0.0894, 0.947], ["Be", 0.4869, 0.5008, 0.0198], ["Hf", 0.544, 0.7466, 0.5862], ["O", 0.7808, 0.3548, 0.5585], ["Be", 0.3377, 0.8128, 0.7427], ["Hf", 0.491, 0.7014, 0.8939], ["O", 0.0821, 0.4625, 0.7253], ["Be", 0.8388, 0.6401, 0.5361], ["Hf", 0.4714, 0.7322, 0.2108], ["Hf", 0.0023, 0.9979, 0.1068], ["O", 0.82, 0.0803, 0.1166], ["O", 0.5377, 0.5598, 0.5484], ["O", 0.1787, 0.3437, 0.9441], ["Hf", 0.9905, 0.059, 0.4256], ["N", 0.0994, 0.0088, 0.5736], ["O", 0.893, 0.3769, 0.2749], ["N", 0.9489, 0.6578, 0.6509], ["N", 0.0581, 0.182, 0.1072], ["Hf", 0.7282, 0.2193, 0.2358], ["Hf", 0.7494, 0.4612, 0.9664], ["N", 0.433, 0.9316, 0.204], ["Hf", 0.9798, 0.5558, 0.8493], ["N", 0.6078, 0.0956, 0.3564], ["N", 0.5703, 0.5183, 0.8888], ["N", 0.4107, 0.6695, 0.7126], ["Hf", 0.8046, 0.7796, 0.7419], ["Be", 0.4187, 0.2389, 0.6312], ["N", 0.078, 0.4619, 0.4686], ["Be", 0.3361, 0.3643, 0.1851], ["Hf", 0.7685, 0.7802, 0.0472], ["Hf", 0.5688, 0.0087, 0.7077], ["Hf", 0.6691, 0.9174, 0.3835], ["O", 0.2013, 0.9173, 0.0992], ["Hf", 0.1746, 0.835, 0.9316], ["N", 0.0801, 0.2225, 0.3893], ["N", 0.6942, 0.1452, 0.6743], ["Hf", 0.9225, 0.7832, 0.2968], ["Hf", 0.4782, 0.4775, 0.7166], ["Hf", 0.2447, 0.9054, 0.2851], ["O", 0.0452, 0.6275, 0.225], ["Hf", 0.2218, 0.3292, 0.436], ["O", 0.1831, 0.6449, 0.5737], ["O", 0.3132, 0.4588, 0.6235], ["O", 0.5336, 0.7878, 0.4002], ["O", 0.1913, 0.8208, 0.7421], ["O", 0.2747, 0.2355, 0.5851], ["N", 0.9432, 0.4546, 0.0054], ["O", 0.3728, 0.2912, 0.3045], ["O", 0.0472, 0.7449, 0.4254], ["O", 0.2516, 0.8593, 0.4689], ["N", 0.6458, 0.3534, 0.3499], ["O", 0.6484, 0.9128, 0.5678], ["N", 0.1162, 0.6524, 0.9666], ["O", 0.6859, 0.2789, 0.9067], ["O", 0.4636, 0.1099, 0.5927], ["O", 0.5103, 0.3343, 0.5654], ["Hf", 0.4939, 0.4523, 0.4073], ["N", 0.3615, 0.8475, 0.8961], ["O", 0.7815, 0.9128, 0.9112], ["Hf", 0.2557, 0.5181, 0.0104], ["Hf", 0.0271, 0.3608, 0.1408], ["O", 0.3572, 0.1295, 0.0325], ["O", 0.8519, 0.9111, 0.4231], ["O", 0.2011, 0.4267, 0.1768], ["Hf", 0.1631, 0.6084, 0.3707], ["O", 0.7336, 0.821, 0.2331], ["O", 0.9641, 0.2203, 0.6311], ["O", 0.1755, 0.17, 0.786], ["O", 0.5816, 0.1636, 0.1193], ["O", 0.8874, 0.1512, 0.8501], ["O", 0.5598, 0.5763, 0.2816], ["O", 0.7233, 0.6902, 0.6001], ["Hf", 0.6533, 0.2205, 0.5063], ["Hf", 0.2249, 0.3505, 0.7568], ["O", 0.9349, 0.9013, 0.7046], ["N", 0.0507, 0.9527, 0.2855], ["Hf", 0.0219, 0.0674, 0.7426], ["N", 0.4195, 0.3796, 0.0647], ["Hf", 0.4486, 0.9602, 0.0113], ["O", 0.61, 0.8071, 0.7727], ["Hf", 0.1815, 0.1557, 0.9742], ["Hf", 0.5018, 0.2509, 0.9553], ["Hf", 0.2912, 0.0173, 0.5493], ["Be", 0.0654, 0.5511, 0.6034], ["N", 0.4095, 0.6258, 0.0563], ["O", 0.3158, 0.4989, 0.383], ["O", 0.4092, 0.9003, 0.6503], ["O", 0.3204, 0.4944, 0.8437], ["Be", 0.0329, 0.6798, 0.0932], ["O", 0.2952, 0.7236, 0.2706], ["O", 0.7363, 0.6016, 0.1028], ["Hf", 0.9421, 0.332, 0.456], ["Hf", 0.0764, 0.808, 0.598], ["O", 0.8279, 0.621, 0.388]]}, "structure_after_r2scan": {"lattice_angstrom": [[11.023, 0.057, 0.055], [0.057, 10.929, -0.036], [0.055, -0.036, 10.842]], "sites_fractional": [["Be", 0.2943, 0.6002, 0.6407], ["O", 0.4209, 0.2879, 0.7781], ["O", 0.311, 0.0666, 0.3728], ["Hf", 0.8113, 0.2749, 0.7297], ["Hf", 0.457, 0.1135, 0.2569], ["O", 0.8293, 0.6743, 0.8899], ["N", 0.557, 0.0593, 0.8948], ["Hf", 0.7375, 0.5064, 0.2641], ["O", 0.7246, 0.3673, 0.1225], ["O", 0.5711, 0.8074, 0.0389], ["N", 0.9454, 0.8054, 0.1013], ["O", 0.831, 0.4469, 0.7963], ["O", 0.83, 0.1723, 0.3996], ["N", 0.0799, 0.9988, 0.9208], ["Hf", 0.7391, 0.0897, 0.9505], ["Be", 0.4858, 0.5009, 0.019], ["Hf", 0.5452, 0.745, 0.5867], ["O", 0.7778, 0.3545, 0.5617], ["Be", 0.3384, 0.8122, 0.7422], ["Hf", 0.4917, 0.7007, 0.8927], ["O", 0.0836, 0.4644, 0.7249], ["Be", 0.8392, 0.6383, 0.5334], ["Hf", 0.4713, 0.732, 0.211], ["Hf", 0.0015, 0.0004, 0.1056], ["O", 0.8215, 0.0797, 0.1182], ["O", 0.5358, 0.5597, 0.5473], ["O", 0.1797, 0.345, 0.9462], ["Hf", 0.9885, 0.0598, 0.4282], ["N", 0.0987, 0.0089, 0.5747], ["O", 0.8915, 0.3774, 0.2772], ["N", 0.9487, 0.6579, 0.6465], ["N", 0.0585, 0.1837, 0.1072], ["Hf", 0.7299, 0.2185, 0.2359], ["Hf", 0.7479, 0.4603, 0.9654], ["N", 0.4318, 0.9317, 0.205], ["Hf", 0.9801, 0.5563, 0.8518], ["N", 0.6103, 0.0945, 0.3555], ["N", 0.5687, 0.5159, 0.8861], ["N", 0.4086, 0.6691, 0.7122], ["Hf", 0.8054, 0.7788, 0.7372], ["Be", 0.4175, 0.2395, 0.6294], ["N", 0.0786, 0.461, 0.4665], ["Be", 0.3358, 0.3641, 0.1865], ["Hf", 0.7689, 0.7809, 0.0465], ["Hf", 0.5672, 0.0095, 0.7069], ["Hf", 0.6726, 0.9168, 0.386], ["O", 0.2016, 0.9186, 0.0998], ["Hf", 0.1765, 0.8337, 0.9325], ["N", 0.0784, 0.2232, 0.3906], ["N", 0.6903, 0.1454, 0.6737], ["Hf", 0.9255, 0.7843, 0.296], ["Hf", 0.4762, 0.4759, 0.7148], ["Hf", 0.2451, 0.9071, 0.2863], ["O", 0.0473, 0.6272, 0.223], ["Hf", 0.2216, 0.326, 0.4331], ["O", 0.1832, 0.6438, 0.5728], ["O", 0.3127, 0.4589, 0.6229], ["O", 0.5372, 0.7901, 0.4013], ["O", 0.1921, 0.8206, 0.7422], ["O", 0.2747, 0.2356, 0.5848], ["N", 0.9414, 0.4576, 0.009], ["O", 0.3734, 0.2885, 0.3032], ["O", 0.0515, 0.7469, 0.4228], ["O", 0.251, 0.8614, 0.4712], ["N", 0.6455, 0.354, 0.3489], ["O", 0.653, 0.91, 0.5717], ["N", 0.117, 0.651, 0.9654], ["O", 0.6838, 0.279, 0.9044], ["O", 0.4632, 0.1103, 0.5912], ["O", 0.5081, 0.3345, 0.564], ["Hf", 0.4926, 0.4529, 0.4052], ["N", 0.3611, 0.8484, 0.8958], ["O", 0.7775, 0.9138, 0.9121], ["Hf", 0.2563, 0.5181, 0.0127], ["Hf", 0.027, 0.3632, 0.1426], ["O", 0.358, 0.1312, 0.0338], ["O", 0.8537, 0.9117, 0.4252], ["O", 0.201, 0.4252, 0.1805], ["Hf", 0.164, 0.6062, 0.3686], ["O", 0.7373, 0.822, 0.2335], ["O", 0.9604, 0.2183, 0.6314], ["O", 0.1703, 0.1733, 0.7859], ["O", 0.5854, 0.1631, 0.1173], ["O", 0.8828, 0.1474, 0.8514], ["O", 0.5595, 0.5766, 0.2823], ["O", 0.7231, 0.6868, 0.5975], ["Hf", 0.652, 0.2213, 0.5066], ["Hf", 0.2246, 0.3519, 0.7566], ["O", 0.9357, 0.901, 0.7069], ["N", 0.0506, 0.9546, 0.2857], ["Hf", 0.021, 0.0672, 0.7455], ["N", 0.4191, 0.3802, 0.0655], ["Hf", 0.4474, 0.9602, 0.0107], ["O", 0.61, 0.8021, 0.7733], ["Hf", 0.1834, 0.1573, 0.9745], ["Hf", 0.5006, 0.2522, 0.9528], ["Hf", 0.2909, 0.0187, 0.5511], ["Be", 0.0662, 0.5516, 0.6022], ["N", 0.4085, 0.6262, 0.0563], ["O", 0.3156, 0.4971, 0.3809], ["O", 0.4098, 0.9008, 0.6506], ["O", 0.3201, 0.4939, 0.8444], ["Be", 0.0332, 0.6797, 0.0915], ["O", 0.2971, 0.7253, 0.2726], ["O", 0.7313, 0.6027, 0.1004], ["Hf", 0.9416, 0.3339, 0.4593], ["Hf", 0.0785, 0.8085, 0.5976], ["O", 0.8304, 0.6201, 0.3855]]}, "run_times": ["r²SCAN and HSE06 on the channel's crystal in our DFT code (8 atoms): 26 s on 16 vCPUs (Intel Xeon).", "melt, quench and vibrations of the glass with PET-MAD, 6 runs (108 atoms): 1,067 to 4,446 s each on 4 vCPUs (AMD EPYC, Intel Xeon).", "r²SCAN relaxation of the glass in our DFT code, 6 runs (108 atoms): 284 to 1,120 s each on 16 vCPUs (AMD EPYC, Intel Xeon).", "levels of the glass in our DFT code, once with HSE06 and twice with dielectric-dependent PBE0, 6 runs (108 atoms): 566 to 834 s each on 16 vCPUs (AMD EPYC, Intel Xeon).", "melt and quench of the insulator on the channel with PET-MAD, 10 runs (220 atoms): 476 to 1,952 s each on 16 vCPUs (AMD EPYC, Intel Xeon).", "r²SCAN relaxation of the stack in our DFT code, 10 runs (220 atoms): 134 to 892 s each on 16 vCPUs (AMD EPYC, Intel Xeon)."]}